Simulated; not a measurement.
{"formula": "Li3Cd2Cl7", "space_group": "Cmc2_1", "property": "orbital make-up of the electronic states", "method": {"name": "r²SCAN, with Löwdin's projections of the states", "program": "our DFT code", "known_error": "In our tests on 61 crystals, our DFT code and VASP agreed within 0.05 eV on a centre and 1 point on a share nine times in ten, but another choice of orbitals often changes a share by 10 to 60% of itself, and typically moves a centre by 0.1 eV, or by 0.3 for an early metal's d and 0.7 for a metal's p."}, "notes": ["Our DFT code projects the states on free atoms' orbitals, made orthogonal by Löwdin's method, and our own script averages over energy, so counts and shares are approximate.", "A shell's centre is the mean energy of the middle 80% of its filled states, over all its element's atoms, and its marks are the means around their 10% and 90% points. Its count includes its share of the bonds, so a formally empty shell has one too.", "In our tests against measurement (in arXiv:1505.05245 and arXiv:2007.11150), r²SCAN put the d states of Zn and Cd 1.6 to 3.2 eV too high.", "Energies are from the valence-band top, and states are counted down to −17 eV. A shell may have gaps between its marks, so its centre is a mean and needn't be a level. Weight in a distant band can pull a mark far out, and the centre too.", "The shares of the highest filled and the lowest empty state are means over any states that are degenerate with them. Those within 0.3 eV can differ, since a flatter band nearby can outweigh that state.", "The remaining notes are on the crystal's structure and ground state.", "The gap of a halide in r²SCAN is typically 25 to 35% too narrow, by our tests."], "caution": "Some of these results are doubtful; see the notes after them.", "structure": {"cell": {"a": 23.363, "b": 6.636, "c": 6.695}, "sites": [["Li", "4a", 0, 0.2272, 0], ["Li", "8b", 0.2044, 0.2834, 0.0783], ["Cd", "8b", 0.1058, 0.2502, 0.5275], ["Cl", "4a", 0, 0.1156, 0.6301], ["Cl", "8b", 0.0742, 0.4028, 0.1886], ["Cl", "8b", 0.1411, 0.0872, 0.8534], ["Cl", "8b", 0.21, 0.3807, 0.4412]], "relaxed_in": "r²SCAN", "starting_structure": "a calculated one from the Alexandria database"}, "values": {"filled_shells": {"Cd 4d": {"electrons_per_atom": 10.0, "centre_eV": -6.54, "lower_mark_eV": -6.8, "upper_mark_eV": -6.1}, "Cl 3p": {"electrons_per_atom": 5.7, "centre_eV": -1.4, "lower_mark_eV": -3.0, "upper_mark_eV": -0.3}}, "shares_within_0.3_eV_of_the_valence_band_top_percent": {"Cl 3p": 97, "Cd 4d": 3, "the rest": 1}, "shares_within_0.3_eV_of_the_conduction_band_bottom_percent": {"Cl 3p": 16, "the rest": 84}, "shares_of_the_highest_filled_state_percent": {"Cl 3p": 96, "Cd 4d": 4}, "shares_of_the_lowest_empty_state_percent": {"Cl 3p": 12, "the rest": 88}}, "ground_state": {"method": "r²SCAN", "program": "our DFT code", "energy_above_hull_meV_per_atom": 39, "magnetic_order": "none"}, "notes_on_the_results": {"notes": ["The rest of the states lies in shells that aren't named, such as most elements' outer s, or in no orbital, as between the atoms. At the conduction-band bottom it is so large that the named shells are a poor description. Most metals' empty p shells aren't projected on, so their neighbours' counts and shares take in part of that weight."]}, "run_times": {"this_property": ["Our DFT code, r²SCAN single point with density of states (24 atoms, 4×4×4 k-mesh, 9×9×9 k-mesh for the density of states): 55 s on 16 vCPUs (AMD EPYC)."]}}